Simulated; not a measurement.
{"formula": "S", "space_group": "P3_221", "property": "second-order optical susceptibility", "method": {"name": "r²SCAN perturbation theory to third order, for the electrons at low frequency with the ions held, on the structure from r²SCAN+rVV10", "program": "The DFT code, with our own scripts for the figures over directions", "known_error": "In our tests on 17 crystals with gaps over 1.5 eV in r²SCAN, a main entry was typically 15% from the one measured with infrared light and at worst 3 times it, in NaNO₂, and small entries were far rougher."}, "notes": ["The response has local fields but no excitons, and keeps r²SCAN's own gap, which is about 2.2 eV on its k-mesh, though a mesh can miss the band edges.", "d is half of χ⁽²⁾, in Voigt's notation with x along a and z along c. Symmetry, and Kleinman's at low frequency, gives the entries that aren't listed, and all change sign in the inverted crystal.", "A powder's d is Kurtz and Perry's root mean square over orientations, which ignores phase matching. The largest d is a size, without its sign.", "Miller's ratio is the powder's d over the cube of the mean linear susceptibility.", "The remaining notes are on the crystal's structure and ground state.", "Another structure of this formula, a measured one (COD 9011362) in space group Fddd, made of separate S₈ molecules, lies 22 meV per atom below the crystal.", "The gap in r²SCAN+rVV10 is typically 20 to 30% too narrow, by our tests."], "values": {"powder_d_pm_per_V": 0.27, "largest_d_with_pump_and_harmonic_polarised_alike_pm_per_V": 0.39, "light_polarised_for_that_d": "along a", "d_pm_per_V": {"d11": 0.39}, "refractive_indices_for_light_polarised": {"across c": 2.006, "along c": 2.901}, "miller_ratio_pm_per_V": 0.003}, "measured": ["Measured on S (orthorhombic, Fddd): refractive index 2.04 (at 589 nm, single value).", "Measured on S (α, orthorhombic, Fddd): refractive index 2.0377 (at 589 nm, orthorhombic).", "Measured on S (amorphous): refractive index 1.998 (at 589 nm, 298 K).", "Measured on S (Fddd): refractive index 2.038 (native sulphur).", "Measured on S (orthorhombic, Fddd): refractive index 2.04 (at 589 nm)."], "structure": {"cell": {"a": 7.526, "c": 4.368}, "sites": [["S", "3a", 0.1132, 0, "2/3"], ["S", "6c", 0.234, 0.6888, 0.0953]], "relaxed_in": "r²SCAN+rVV10", "starting_structure": "a calculated one from the Materials Project"}, "ground_state": {"method": "r²SCAN+rVV10", "program": "dft", "energy_above_hull_meV_per_atom": 22, "magnetic_order": "none"}, "run_times": {"this_property": ["r²SCAN DFPT Raman tensors and χ⁽²⁾ with their ground state (9 atoms, 54 k-points, 396-point k-mesh for the density and further k-points of its own for the field's response): 65 s on 16 vCPUs (AMD EPYC)."]}}